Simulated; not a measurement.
{"formula": "Y3PtAu2In3", "space_group": "P-62m", "property": "electric field gradients and quadrupole couplings", "method": {"name": "r²SCAN", "program": "dft", "known_error": "These runs use's own PAW data, which differ from the ground state's."}, "notes": ["The gradients are for atoms at rest. Vzz is the tensor's principal value of largest size. A coupling is the size of eQVzz/h, for the isotope's tabulated quadrupole moment Q (Stone, IAEA, INDC(NDS)-0833, 2021).", "Spin–orbit coupling is left out, which can move the gradients at and beside Pt, Au and In. In our tests it moved some heavy elements' by next to nothing, and Bi's in Bi₂Se₃ by over half.", "We haven't compared a gradient at Pt with measurement, so the known error doesn't cover it."], "caution": "Some of these results are doubtful; see the notes after them.", "structure": {"cell": {"a": 7.673, "c": 3.957}, "sites": [["Y", "3f", 0.4019, 0, 0], ["Pt", "1a", 0, 0, 0], ["Au", "2d", "1/3", "2/3", 0.5], ["In", "3g", 0.7449, 0, 0.5]], "relaxed_in": "r²SCAN", "starting_structure": "a calculated one from the Open Quantum Materials Database"}, "values": {"sites": {"Y": {"Vzz_1e21_V_per_m2": -2.24, "asymmetry": 0.41}, "Pt": {"Vzz_1e21_V_per_m2": 14.8, "asymmetry": 0.0}, "Au": {"Vzz_1e21_V_per_m2": 26.2, "asymmetry": 0.0, "Vzz_axis": "along c", "isotope": "197Au", "quadrupole_coupling_size_MHz": 346, "highest_NQR_line_MHz": 173}, "In": {"Vzz_1e21_V_per_m2": -3.17, "asymmetry": 0.34, "isotope": "115In", "quadrupole_coupling_size_MHz": 59.1, "highest_NQR_line_MHz": 9.76}}}, "ground_state": {"method": "r²SCAN", "program": "dft", "energy_above_hull_meV_per_atom": 0, "magnetic_order": "none"}, "notes_on_the_results": {"notes": ["By Löwdin's projections in the DFT code, Au's d orbitals hold 9.55 electrons, and dxy + dx²−y² − (dxz + dyz)/2 − dz² is −0.01, with z along the axis of Vzz. These counts move charge from anions to cations, so they compare only between sites with like neighbours, and to about 0.03 electron. A positive imbalance makes Vzz more positive, but uneven p orbitals, which aren't counted, often outweigh it.", "The gradient at Pt is what is left of large parts that cancel.", "The gradient at Au is less sure than the known error says. Those of linear gold(I) were 11 to 38% too small, and those of square-planar gold(III) up to 1.9 mm/s off, most of all where the measured one is near zero.", "At Y, Pt and In, a coarser mesh of k-points may change the gradient by up to a quarter, or by 0.04 × 10²¹ V/m² where it is small."]}, "run_times": {"this_property": ["r²SCAN single point with electric field gradients (9 atoms, 2,541 k-points): 3.5 min on 4 vCPUs (Intel Xeon).", "r²SCAN single point with electric field gradients on a coarser k-mesh as a check (9 atoms, 1,296 k-points): 80 s on 4 vCPUs (Intel Xeon).", "r²SCAN single point (9 atoms, 637 k-points): 45 s on 4 vCPUs (AMD EPYC).", "Together these used 22 vCPU-minutes."]}}